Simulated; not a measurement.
{"formula": "Fe2Ni7", "space_group": "P-62m", "property": "Bader charges", "method": {"name": "r²SCAN, with Bader's analysis of the density", "program": "our DFT code", "known_error": "In our tests on over 100 crystals, our DFT code's and VASP's mean charges of an element differed by 0.01 e in the median, and by about 0.3 e at most, in perchlorates, where our DFT code's match a calculation with all the electrons."}, "notes": ["Sites are numbered by element in the order of the structure's list, and are given only where an element's atoms differ by 0.05 e or more.", "A Bader charge is not an oxidation state: in a salt it's usually smaller, and in an alloy it also counts how the atoms share the space.", "Our own script averages the atoms' charges, and gives any maximum of the density on a bond between two like atoms of a non-metal or metalloid to those atoms.", "Electrons between the atoms, as in an electride, count as an atom's unless the density has a maximum there.", "The remaining notes are on the crystal's structure and ground state.", "r²SCAN puts the magnetic metals Cr, Fe and Co too low in energy beside many of their compounds, so one that has been made can seem unstable, most of all where that element is among its competing phases.", "r²SCAN can give a metal moments that are too large, or that the real one lacks, and can choose the wrong order."], "caution": "The crystal's structure or ground state is in some doubt; see the notes after the results.", "structure": {"cell": {"a": 6.796, "c": 2.443}, "sites": [["Fe", "2c", "1/3", "2/3", 0], ["Ni", "1b", 0, 0, 0.5], ["Ni", "3f", 0.3059, 0, 0], ["Ni", "3g", 0.6418, 0, 0.5]], "relaxed_in": "r²SCAN", "starting_structure": "a calculated one from the Alexandria database"}, "values": {"mean_charges_e": {"Fe": 0.37, "Ni": -0.11}, "charges_of_unlike_sites_e": {"Ni1": -0.07, "Ni2": -0.08, "Ni3": -0.14}, "mean_basin_volumes_Å3": {"Fe": 10.3, "Ni": 11.0}}, "ground_state": {"method": "r²SCAN", "program": "our DFT code", "energy_above_hull_meV_per_atom": 110, "magnetic_order": "ferromagnetic"}, "notes_on_the_results": {"notes": ["The remaining notes are on the crystal's structure and ground state.", "Another structure of this formula, one from Alexandria in space group P-31m, lies 31 meV per atom below the crystal."]}, "run_times": {"this_property": ["Our DFT code, r²SCAN single point with Bader charges (9 atoms, 1,280 k-points, spin-polarised): 4.5 min on 4 vCPUs (Intel Xeon)."]}}